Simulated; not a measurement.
{"series": "on bare α-quartz SiO₂(0001), closed by siloxane bridges: ZrL₄ dissociates at its bond to L", "what_changes": "the ligand L", "about": "These values are gathered from the members' own records, and the series may have further members that aren't given here. A pair of members is compared in the methods that have both. The methods disagree on it if two put it in opposite orders, each by more than any stated margin, and it's otherwise too close to tell if one is within that margin. Signs are counted likewise. A percentage is null where the mean size is within the margin. Agreement between methods doesn't show that they're right.", "quantities": [{"quantity": "the barrier from the lowest earlier minimum on the surface to the saddle, in eV", "methods_and_checks": [{"for": ["Cl"], "about": "Plane-wave PAW DFT on slabs in VASP 6.6.1, with no zero-point terms. A learned potential proposed the structures, r²SCAN+rVV10 converged them, and any other method is a single point on those. This sort of step missed our check against measurements. Against 2 measured activation energies of water's and methanol's sticking on Si(001), with zero-point terms added, r²SCAN+rVV10 was off by 0.45 eV on average (123% of their mean size), and too low in each. On the same structures the error was 0.27 eV (74%) in HSE06-D3(BJ), 0.33 eV (92%) in rev-vdW-DF2, 0.15 eV (40%) in RPBE. An apparent activation energy of sticking is only a rough measure of the saddle's energy from the gas. No precursor was checked. These checks, and any counts of repeated searches, are from calculations in our DFT code, another code. On our DFT code's structures for 81 cases, VASP's barriers and energies differed from that code's by a mean 0.016 eV in r²SCAN+rVV10 (1.4% of their mean size), by 0.009 eV or less in HSE06-D3(BJ) and RPBE (under 1%), and by 0.031 eV in rev-vdW-DF2 (3%). In the 38 quickest of 64 cases that were repeated whole, r²SCAN+rVV10's values differed by a median 0.013 eV (1%). But three of those searches ended with another path or site, and had values up to fourfold, or 1.5 eV, apart. RPBE has no dispersion term, so can put a state that dispersion binds, as it does a large adsorbed molecule, far too high. The methods' agreement is therefore also counted without it. A value “on a cluster” is a hybrid's on the slab, corrected to the named method on a cluster that is cut from it, and so isn't independent of that hybrid's."}, {"for": ["NMe₂"], "about": "Plane-wave PAW DFT on slabs in VASP 6.6.1, with no zero-point terms. A learned potential proposed the structures, r²SCAN+rVV10 converged them, and any other method is a single point on those. This sort of step missed our check against measurements. Against 2 measured activation energies of water's and methanol's sticking on Si(001), with zero-point terms added, r²SCAN+rVV10 was off by 0.45 eV on average (123% of their mean size), and too low in each. On the same structures the error was 0.27 eV (74%) in HSE06-D3(BJ), 0.33 eV (92%) in rev-vdW-DF2, 0.15 eV (40%) in RPBE. An apparent activation energy of sticking is only a rough measure of the saddle's energy from the gas. No precursor was checked. These checks, and any counts of repeated searches, are from calculations in our DFT code, another code. On our DFT code's structures for 81 cases, VASP's barriers and energies differed from that code's by a mean 0.016 eV in r²SCAN+rVV10 (1.4% of their mean size), by 0.009 eV or less in HSE06-D3(BJ) and RPBE (under 1%), and by 0.031 eV in rev-vdW-DF2 (3%). In the 38 quickest of 64 cases that were repeated whole, r²SCAN+rVV10's values differed by a median 0.013 eV (1%). But three of those searches ended with another path or site, and had values up to fourfold, or 1.5 eV, apart. RPBE has no dispersion term, so can put a state that dispersion binds, as it does a large adsorbed molecule, far too high. The methods' agreement is therefore also counted without it."}], "members": [{"member": "Cl", "note": "Its own record lists a doubt.", "r²SCAN+rVV10": 3.89, "HSE06-D3(BJ)": 3.89, "rev-vdW-DF2": 3.7, "RPBE": 4.55, "ωB97M-V on a cluster": 3.76}, {"member": "NMe₂", "note": "Its own record lists a doubt. Its saddle is very loose, or another motion's.", "r²SCAN+rVV10": 3.21, "HSE06-D3(BJ)": 3.22, "rev-vdW-DF2": 3.08, "RPBE": 3.76}], "agreement": {"margin": 0.03, "all methods but RPBE and ωB97M-V on a cluster": {"on_each_member's_sign": {"agree": 2, "disagree": 0}, "on_each_pair's_order": {"agree": 1, "disagree": 0}}, "all methods": {"on_each_member's_sign": {"agree": 2, "disagree": 0}, "on_each_pair's_order": {"agree": 1, "disagree": 0}}, "HSE06-D3(BJ) against r²SCAN+rVV10": {"on_each_member's_sign": {"agree": 2, "disagree": 0}, "on_each_pair's_order": {"agree": 1, "disagree": 0}, "mean_difference": 0.005, "mean_absolute_difference_as_percent_of_the_mean_size": 0.1, "mean_absolute_difference_in_changes_between_members_as_percent_of_their_mean_size": 1.5}, "rev-vdW-DF2 against r²SCAN+rVV10": {"on_each_member's_sign": {"agree": 2, "disagree": 0}, "on_each_pair's_order": {"agree": 1, "disagree": 0}, "mean_difference": -0.16, "mean_absolute_difference_as_percent_of_the_mean_size": 4.5, "mean_absolute_difference_in_changes_between_members_as_percent_of_their_mean_size": 8.8}, "RPBE against r²SCAN+rVV10": {"on_each_member's_sign": {"agree": 2, "disagree": 0}, "on_each_pair's_order": {"agree": 1, "disagree": 0}, "mean_difference": 0.605, "mean_absolute_difference_as_percent_of_the_mean_size": 17.0, "mean_absolute_difference_in_changes_between_members_as_percent_of_their_mean_size": 16.2}}}, {"quantity": "the largest rise on the whole way from the reactants to the products, any desorption included, in eV", "methods_and_checks": [{"for": ["Cl"], "about": "Plane-wave PAW DFT on slabs in VASP 6.6.1, with no zero-point terms. A learned potential proposed the structures, r²SCAN+rVV10 converged them, and any other method is a single point on those. This sort of step missed our check against measurements. Against 2 measured activation energies of water's and methanol's sticking on Si(001), with zero-point terms added, r²SCAN+rVV10 was off by 0.45 eV on average (123% of their mean size), and too low in each. On the same structures the error was 0.27 eV (74%) in HSE06-D3(BJ), 0.33 eV (92%) in rev-vdW-DF2, 0.15 eV (40%) in RPBE. An apparent activation energy of sticking is only a rough measure of the saddle's energy from the gas. No precursor was checked. These checks, and any counts of repeated searches, are from calculations in our DFT code, another code. On our DFT code's structures for 81 cases, VASP's barriers and energies differed from that code's by a mean 0.016 eV in r²SCAN+rVV10 (1.4% of their mean size), by 0.009 eV or less in HSE06-D3(BJ) and RPBE (under 1%), and by 0.031 eV in rev-vdW-DF2 (3%). In the 38 quickest of 64 cases that were repeated whole, r²SCAN+rVV10's values differed by a median 0.013 eV (1%). But three of those searches ended with another path or site, and had values up to fourfold, or 1.5 eV, apart. RPBE has no dispersion term, so can put a state that dispersion binds, as it does a large adsorbed molecule, far too high. The methods' agreement is therefore also counted without it. A value “on a cluster” is a hybrid's on the slab, corrected to the named method on a cluster that is cut from it, and so isn't independent of that hybrid's."}, {"for": ["NMe₂"], "about": "Plane-wave PAW DFT on slabs in VASP 6.6.1, with no zero-point terms. A learned potential proposed the structures, r²SCAN+rVV10 converged them, and any other method is a single point on those. This sort of step missed our check against measurements. Against 2 measured activation energies of water's and methanol's sticking on Si(001), with zero-point terms added, r²SCAN+rVV10 was off by 0.45 eV on average (123% of their mean size), and too low in each. On the same structures the error was 0.27 eV (74%) in HSE06-D3(BJ), 0.33 eV (92%) in rev-vdW-DF2, 0.15 eV (40%) in RPBE. An apparent activation energy of sticking is only a rough measure of the saddle's energy from the gas. No precursor was checked. These checks, and any counts of repeated searches, are from calculations in our DFT code, another code. On our DFT code's structures for 81 cases, VASP's barriers and energies differed from that code's by a mean 0.016 eV in r²SCAN+rVV10 (1.4% of their mean size), by 0.009 eV or less in HSE06-D3(BJ) and RPBE (under 1%), and by 0.031 eV in rev-vdW-DF2 (3%). In the 38 quickest of 64 cases that were repeated whole, r²SCAN+rVV10's values differed by a median 0.013 eV (1%). But three of those searches ended with another path or site, and had values up to fourfold, or 1.5 eV, apart. RPBE has no dispersion term, so can put a state that dispersion binds, as it does a large adsorbed molecule, far too high. The methods' agreement is therefore also counted without it."}], "members": [{"member": "Cl", "note": "Its own record lists a doubt.", "r²SCAN+rVV10": 3.89, "HSE06-D3(BJ)": 3.89, "rev-vdW-DF2": 3.71, "RPBE": 4.85, "ωB97M-V on a cluster": 3.76}, {"member": "NMe₂", "note": "Its own record lists a doubt. Its saddle is very loose, or another motion's.", "r²SCAN+rVV10": 3.21, "HSE06-D3(BJ)": 3.22, "rev-vdW-DF2": 3.08, "RPBE": 4.7}], "agreement": {"margin": 0.03, "all methods but RPBE and ωB97M-V on a cluster": {"on_each_member's_sign": {"agree": 2, "disagree": 0}, "on_each_pair's_order": {"agree": 1, "disagree": 0}}, "all methods": {"on_each_member's_sign": {"agree": 2, "disagree": 0}, "on_each_pair's_order": {"agree": 1, "disagree": 0}}, "HSE06-D3(BJ) against r²SCAN+rVV10": {"on_each_member's_sign": {"agree": 2, "disagree": 0}, "on_each_pair's_order": {"agree": 1, "disagree": 0}, "mean_difference": 0.005, "mean_absolute_difference_as_percent_of_the_mean_size": 0.1, "mean_absolute_difference_in_changes_between_members_as_percent_of_their_mean_size": 1.5}, "rev-vdW-DF2 against r²SCAN+rVV10": {"on_each_member's_sign": {"agree": 2, "disagree": 0}, "on_each_pair's_order": {"agree": 1, "disagree": 0}, "mean_difference": -0.155, "mean_absolute_difference_as_percent_of_the_mean_size": 4.4, "mean_absolute_difference_in_changes_between_members_as_percent_of_their_mean_size": 7.4}, "RPBE against r²SCAN+rVV10": {"on_each_member's_sign": {"agree": 2, "disagree": 0}, "on_each_pair's_order": {"agree": 1, "disagree": 0}, "mean_difference": 1.22, "mean_absolute_difference_as_percent_of_the_mean_size": 34.5, "mean_absolute_difference_in_changes_between_members_as_percent_of_their_mean_size": 77.9}}}, {"quantity": "the saddle's energy from the gas, in eV", "methods_and_checks": [{"for": ["Cl"], "about": "Plane-wave PAW DFT on slabs in VASP 6.6.1, with no zero-point terms. A learned potential proposed the structures, r²SCAN+rVV10 converged them, and any other method is a single point on those. This sort of step missed our check against measurements. Against 2 measured activation energies of water's and methanol's sticking on Si(001), with zero-point terms added, r²SCAN+rVV10 was off by 0.45 eV on average (123% of their mean size), and too low in each. On the same structures the error was 0.27 eV (74%) in HSE06-D3(BJ), 0.33 eV (92%) in rev-vdW-DF2, 0.15 eV (40%) in RPBE. An apparent activation energy of sticking is only a rough measure of the saddle's energy from the gas. No precursor was checked. These checks, and any counts of repeated searches, are from calculations in our DFT code, another code. On our DFT code's structures for 81 cases, VASP's barriers and energies differed from that code's by a mean 0.016 eV in r²SCAN+rVV10 (1.4% of their mean size), by 0.009 eV or less in HSE06-D3(BJ) and RPBE (under 1%), and by 0.031 eV in rev-vdW-DF2 (3%). In the 38 quickest of 64 cases that were repeated whole, r²SCAN+rVV10's values differed by a median 0.013 eV (1%). But three of those searches ended with another path or site, and had values up to fourfold, or 1.5 eV, apart. RPBE has no dispersion term, so can put a state that dispersion binds, as it does a large adsorbed molecule, far too high. The methods' agreement is therefore also counted without it. A value “on a cluster” is a hybrid's on the slab, corrected to the named method on a cluster that is cut from it, and so isn't independent of that hybrid's."}, {"for": ["NMe₂"], "about": "Plane-wave PAW DFT on slabs in VASP 6.6.1, with no zero-point terms. A learned potential proposed the structures, r²SCAN+rVV10 converged them, and any other method is a single point on those. This sort of step missed our check against measurements. Against 2 measured activation energies of water's and methanol's sticking on Si(001), with zero-point terms added, r²SCAN+rVV10 was off by 0.45 eV on average (123% of their mean size), and too low in each. On the same structures the error was 0.27 eV (74%) in HSE06-D3(BJ), 0.33 eV (92%) in rev-vdW-DF2, 0.15 eV (40%) in RPBE. An apparent activation energy of sticking is only a rough measure of the saddle's energy from the gas. No precursor was checked. These checks, and any counts of repeated searches, are from calculations in our DFT code, another code. On our DFT code's structures for 81 cases, VASP's barriers and energies differed from that code's by a mean 0.016 eV in r²SCAN+rVV10 (1.4% of their mean size), by 0.009 eV or less in HSE06-D3(BJ) and RPBE (under 1%), and by 0.031 eV in rev-vdW-DF2 (3%). In the 38 quickest of 64 cases that were repeated whole, r²SCAN+rVV10's values differed by a median 0.013 eV (1%). But three of those searches ended with another path or site, and had values up to fourfold, or 1.5 eV, apart. RPBE has no dispersion term, so can put a state that dispersion binds, as it does a large adsorbed molecule, far too high. The methods' agreement is therefore also counted without it."}], "members": [{"member": "Cl", "note": "Its own record lists a doubt.", "r²SCAN+rVV10": 3.48, "HSE06-D3(BJ)": 3.32, "rev-vdW-DF2": 3.33, "RPBE": 4.8, "ωB97M-V on a cluster": 3.24}, {"member": "NMe₂", "note": "Its own record lists a doubt. Its saddle is very loose, or another motion's.", "r²SCAN+rVV10": 2.55, "HSE06-D3(BJ)": 2.44, "rev-vdW-DF2": 2.52, "RPBE": 4.7}], "agreement": {"margin": 0.03, "all methods but RPBE and ωB97M-V on a cluster": {"on_each_member's_sign": {"agree": 2, "disagree": 0}, "on_each_pair's_order": {"agree": 1, "disagree": 0}}, "all methods": {"on_each_member's_sign": {"agree": 2, "disagree": 0}, "on_each_pair's_order": {"agree": 1, "disagree": 0}}, "HSE06-D3(BJ) against r²SCAN+rVV10": {"on_each_member's_sign": {"agree": 2, "disagree": 0}, "on_each_pair's_order": {"agree": 1, "disagree": 0}, "mean_difference": -0.135, "mean_absolute_difference_as_percent_of_the_mean_size": 4.5, "mean_absolute_difference_in_changes_between_members_as_percent_of_their_mean_size": 5.4}, "rev-vdW-DF2 against r²SCAN+rVV10": {"on_each_member's_sign": {"agree": 2, "disagree": 0}, "on_each_pair's_order": {"agree": 1, "disagree": 0}, "mean_difference": -0.09, "mean_absolute_difference_as_percent_of_the_mean_size": 3.0, "mean_absolute_difference_in_changes_between_members_as_percent_of_their_mean_size": 12.9}, "RPBE against r²SCAN+rVV10": {"on_each_member's_sign": {"agree": 2, "disagree": 0}, "on_each_pair's_order": {"agree": 1, "disagree": 0}, "mean_difference": 1.74, "mean_absolute_difference_as_percent_of_the_mean_size": 57.5, "mean_absolute_difference_in_changes_between_members_as_percent_of_their_mean_size": 89.2}}}, {"quantity": "the adsorption energy, in eV", "methods_and_checks": [{"for": ["Cl"], "about": "Plane-wave PAW DFT on slabs in VASP 6.6.1, with no zero-point terms. A learned potential proposed the structures, r²SCAN+rVV10 converged them, and any other method is a single point on those. This sort of step missed our check against measurements. Against 2 measured activation energies of water's and methanol's sticking on Si(001), with zero-point terms added, r²SCAN+rVV10 was off by 0.45 eV on average (123% of their mean size), and too low in each. On the same structures the error was 0.27 eV (74%) in HSE06-D3(BJ), 0.33 eV (92%) in rev-vdW-DF2, 0.15 eV (40%) in RPBE. An apparent activation energy of sticking is only a rough measure of the saddle's energy from the gas. No precursor was checked. These checks, and any counts of repeated searches, are from calculations in our DFT code, another code. On our DFT code's structures for 81 cases, VASP's barriers and energies differed from that code's by a mean 0.016 eV in r²SCAN+rVV10 (1.4% of their mean size), by 0.009 eV or less in HSE06-D3(BJ) and RPBE (under 1%), and by 0.031 eV in rev-vdW-DF2 (3%). In the 38 quickest of 64 cases that were repeated whole, r²SCAN+rVV10's values differed by a median 0.013 eV (1%). But three of those searches ended with another path or site, and had values up to fourfold, or 1.5 eV, apart. RPBE has no dispersion term, so can put a state that dispersion binds, as it does a large adsorbed molecule, far too high. The methods' agreement is therefore also counted without it. A value “on a cluster” is a hybrid's on the slab, corrected to the named method on a cluster that is cut from it, and so isn't independent of that hybrid's."}, {"for": ["NMe₂"], "about": "Plane-wave PAW DFT on slabs in VASP 6.6.1, with no zero-point terms. A learned potential proposed the structures, r²SCAN+rVV10 converged them, and any other method is a single point on those. This sort of step missed our check against measurements. Against 2 measured activation energies of water's and methanol's sticking on Si(001), with zero-point terms added, r²SCAN+rVV10 was off by 0.45 eV on average (123% of their mean size), and too low in each. On the same structures the error was 0.27 eV (74%) in HSE06-D3(BJ), 0.33 eV (92%) in rev-vdW-DF2, 0.15 eV (40%) in RPBE. An apparent activation energy of sticking is only a rough measure of the saddle's energy from the gas. No precursor was checked. These checks, and any counts of repeated searches, are from calculations in our DFT code, another code. On our DFT code's structures for 81 cases, VASP's barriers and energies differed from that code's by a mean 0.016 eV in r²SCAN+rVV10 (1.4% of their mean size), by 0.009 eV or less in HSE06-D3(BJ) and RPBE (under 1%), and by 0.031 eV in rev-vdW-DF2 (3%). In the 38 quickest of 64 cases that were repeated whole, r²SCAN+rVV10's values differed by a median 0.013 eV (1%). But three of those searches ended with another path or site, and had values up to fourfold, or 1.5 eV, apart. RPBE has no dispersion term, so can put a state that dispersion binds, as it does a large adsorbed molecule, far too high. The methods' agreement is therefore also counted without it."}], "members": [{"member": "Cl", "note": "Its own record lists a doubt.", "r²SCAN+rVV10": -0.41, "HSE06-D3(BJ)": -0.57, "rev-vdW-DF2": -0.37, "RPBE": 0.25, "ωB97M-V on a cluster": -0.52}, {"member": "NMe₂", "note": "Its own record lists a doubt.", "r²SCAN+rVV10": -0.65, "HSE06-D3(BJ)": -0.78, "rev-vdW-DF2": -0.56, "RPBE": 0.94}], "agreement": {"margin": 0.03, "all methods but RPBE and ωB97M-V on a cluster": {"on_each_member's_sign": {"agree": 2, "disagree": 0}, "on_each_pair's_order": {"agree": 1, "disagree": 0}}, "all methods": {"on_each_member's_sign": {"agree": 0, "disagree": 2}, "on_each_pair's_order": {"agree": 0, "disagree": 1}}, "HSE06-D3(BJ) against r²SCAN+rVV10": {"on_each_member's_sign": {"agree": 2, "disagree": 0}, "on_each_pair's_order": {"agree": 1, "disagree": 0}, "mean_difference": -0.145, "mean_absolute_difference_as_percent_of_the_mean_size": 27.4, "mean_absolute_difference_in_changes_between_members_as_percent_of_their_mean_size": 12.5}, "rev-vdW-DF2 against r²SCAN+rVV10": {"on_each_member's_sign": {"agree": 2, "disagree": 0}, "on_each_pair's_order": {"agree": 1, "disagree": 0}, "mean_difference": 0.065, "mean_absolute_difference_as_percent_of_the_mean_size": 12.3, "mean_absolute_difference_in_changes_between_members_as_percent_of_their_mean_size": 20.8}, "RPBE against r²SCAN+rVV10": {"on_each_member's_sign": {"agree": 0, "disagree": 2}, "on_each_pair's_order": {"agree": 0, "disagree": 1}, "mean_difference": 1.12, "mean_absolute_difference_as_percent_of_the_mean_size": 212.3, "mean_absolute_difference_in_changes_between_members_as_percent_of_their_mean_size": 387.5}}}]}